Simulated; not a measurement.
{"formula": "NbCo5Ga4", "space_group": "P4/mmm", "property": "relaxed structure and formation energy", "method": {"name": "r²SCAN", "program": "dft", "known_error": "On magnetic metals in our tests, it missed measured formation enthalpies by 0.08 eV per atom and volumes by 2% on average. Its competing phases and elements may have used any of our builds. Put on one zero, their energies agreed within 0.13 meV per atom in nine of ten, but about one magnetic run in fifty ended in another state."}, "notes": ["A learned potential took the relaxation's first steps, and DFT finished it. No distortion of lower symmetry was looked for, except any that an order of spins or orbitals brings, so the crystal may be unstable against one.", "The hull is built from a list of measured and predicted phases of these elements, in the same method. Most of those were relaxed by a learned potential and then loosely by DFT, which in a few left the potential's cell as it was.", "In our tests the cohesive energies of 22 transition metals missed by 0.4 eV per atom on average, and a compound carries its elements' errors in proportion.", "The states at the Fermi level are averaged over about 0.1 eV.", "A label such as Co1 counts that element's sites, in the structure's order.", "The formation energy is relative to bcc Nb, ferromagnetic fcc Co (lower in r²SCAN than its usual form) and α-Ga.", "Our list of phases has no other structure of this formula, so none was compared.", "r²SCAN puts the magnetic metals Cr, Fe and Co too low in energy beside many of their compounds, so one that has been made can seem unstable, most of all where that element is among its competing phases. In our tests, the formation energies of CoSb, Co₂P, Zr₂Co, HfCo₂, FeGe, FeSi and Cr₃Si lay about 0.1 to 0.2 eV per atom above measured ones, but those of Pt's alloys with Cr or Fe (CrPt₃, FePt, FePt₃ and Fe₃Pt) lay about as far below.", "r²SCAN can give a metal moments that are too large, or that the real one lacks, and can choose the wrong order."], "caution": "Some of these results are doubtful; see the notes after them.", "values": {"formation_energy_eV_per_atom": -0.184, "energy_above_hull_meV_per_atom": 67, "cohesive_energy_eV_per_atom": 4.33, "band_gap_eV": 0.0, "states_at_fermi_level_per_eV_per_atom": 0.32, "unenhanced_sommerfeld_coefficient_mJ_per_K2_per_mol_of_atoms": 0.75, "density_g_per_cm3": 8.99, "volume_Å3_per_atom": 12.31, "magnetic_order": "antiferromagnetic", "kind_of_order_is_decided_in_this_method": true, "net_moment_μB_per_formula_unit": 0.0, "dimensions_of_bonding": 3, "is_polar": false, "nearest_neighbours_Å": {"Co–Ga": 2.47, "Nb–Co": 2.66}, "neighbours": {"Nb": "8 Co at 2.66 Å, 4 Nb at 2.88 Å and 2 Ga at 3.13 Å", "Co1": "8 Ga at 2.48 Å and 6 Co (2 at 2.81 and 4 at 2.88 Å)", "Co2": "4 Ga at 2.49 Å, 4 Nb at 2.66 Å and 5 Co at 2.88 Å", "Co3": "8 Ga (4 at 2.47 and 4 at 2.51 Å) and 6 Co (1 at 2.81 and 5 at 2.88 Å)", "Ga1": "8 Co (4 at 2.49 and 4 at 2.51 Å), 5 Ga (1 at 2.85 and 4 at 2.88 Å) and 1 Nb at 3.13 Å", "Ga2": "8 Co (4 at 2.47 and 4 at 2.48 Å) and 6 Ga (1 at 2.84, 1 at 2.85 and 4 at 2.88 Å)"}, "lowest_mixture_of_other_formulas": [{"formula": "CoGa", "space_group": "Pm-3m", "share_of_atoms": 0.6, "formation_energy_eV_per_atom": -0.189, "structure_is_from": "the Materials Project"}, {"formula": "Co2NbGa", "space_group": "Fm-3m", "share_of_atoms": 0.4, "formation_energy_eV_per_atom": -0.344, "structure_is_from": "the Materials Project"}], "energy_above_that_mixture_meV_per_atom": 67}, "structure": {"cell": {"a": 2.883, "c": 14.81}, "sites": [["Nb", "1a", 0, 0, 0], ["Co", "1d", 0.5, 0.5, 0.5], ["Co", "2h", 0.5, 0.5, 0.1157], ["Co", "2h", 0.5, 0.5, 0.3104], ["Ga", "2g", 0, 0, 0.2116], ["Ga", "2g", 0, 0, 0.4041]], "relaxed_in": "r²SCAN", "before_relaxation": {"source": "a calculated one from the Alexandria database", "space_group": "P4/mmm", "cell": {"a": 2.84, "c": 15.366}, "sites": [["Nb", "1a", 0, 0, 0], ["Co", "1d", 0.5, 0.5, 0.5], ["Co", "2h", 0.5, 0.5, 0.1183], ["Co", "2h", 0.5, 0.5, 0.3103], ["Ga", "2g", 0, 0, 0.2115], ["Ga", "2g", 0, 0, 0.4044]]}}, "notes_on_the_results": {"notes": ["In its magnetic order, a distortion strains the crystal by up to 2.5%, which is averaged out in the structure that is given."]}, "run_times": {"relaxation_and_ground_state": ["The learned potential PET-OMat, first guess at the structure, which DFT may not use (10 atoms): 6 s on 4 vCPUs (AMD EPYC).", "r²SCAN single point (10 atoms, 64 k-points, spin-polarised): 2.8 min on 4 vCPUs (AMD EPYC).", "r²SCAN single point, 6 runs (20 atoms, spin-polarised, light settings): from 20 s to 2.3 min (both of those: 196 k-points) on 16 vCPUs (AMD EPYC), summing to 6.0 min.", "r²SCAN relaxation, 6 runs (spin-polarised): from 20 s (10 atoms, 507 k-points, 7 steps) to 49 s (20 atoms, 160 k-points, 6 steps) on 16 vCPUs (AMD EPYC), summing to 3.7 min.", "r²SCAN single point, 12 runs (10 atoms, light settings): from 10 s (392 k-points) to 39 s (392 k-points, spin-polarised) on 4 vCPUs (AMD EPYC), summing to 4.7 min.", "r²SCAN single point, 21 runs (spin-polarised): from 10 s (20 atoms, 196 k-points, light settings) to 50 s (20 atoms, 392 k-points) on 16 vCPUs (AMD EPYC), summing to 8.6 min.", "r²SCAN relaxation (20 atoms, 243 k-points, spin-polarised, 9 steps): 2.5 min on 16 vCPUs (AMD EPYC).", "r²SCAN single point with band energies (20 atoms, 392 k-points, bands at 177 k-points, spin-polarised): 72 s on 16 vCPUs (AMD EPYC).", "Together these used 6.4 vCPU-hours."]}}